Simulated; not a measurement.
{"series": "on several surfaces: SiMe₃(NHSiMe₃) dissociates at its bond to NHSiMe₃", "what_changes": "the surface", "about": "These values are gathered from the members' own records, and the series may have further members that aren't given here. A pair of members is compared in the methods that have both. The methods disagree on it if two put it in opposite orders, each by more than any stated margin, and it's otherwise too close to tell if one is within that margin. Signs are counted likewise. A percentage is null where the mean size is within the margin. Agreement between methods doesn't show that they're right.", "quantities": [{"quantity": "the barrier from the lowest earlier minimum on the surface to the saddle, in eV", "methods_and_checks": ["Plane-wave PAW DFT on slabs in VASP 6.6.1, with no zero-point terms. A learned potential proposed the structures, r²SCAN+rVV10 converged them, and any other method is a single point on those. This sort of step missed our check against measurements. Against 2 measured activation energies of water's and methanol's sticking on Si(001), with zero-point terms added, r²SCAN+rVV10 was off by 0.45 eV on average (123% of their mean size), and too low in each. On the same structures the error was 0.27 eV (74%) in HSE06-D3(BJ), 0.33 eV (92%) in rev-vdW-DF2, 0.15 eV (40%) in RPBE. An apparent activation energy of sticking is only a rough measure of the saddle's energy from the gas. No precursor was checked. These checks, and any counts of repeated searches, are from calculations in our DFT code, another code. On our DFT code's structures for 81 cases, VASP's barriers and energies differed from that code's by a mean 0.016 eV in r²SCAN+rVV10 (1.4% of their mean size), by 0.009 eV or less in HSE06-D3(BJ) and RPBE (under 1%), and by 0.031 eV in rev-vdW-DF2 (3%). In the 38 quickest of 64 cases that were repeated whole, r²SCAN+rVV10's values differed by a median 0.013 eV (1%). But three of those searches ended with another path or site, and had values up to fourfold, or 1.5 eV, apart. RPBE has no dispersion term, so can put a state that dispersion binds, as it does a large adsorbed molecule, far too high. The methods' agreement is therefore also counted without it."], "members": [{"member": "bare Si(100), with buckled dimers (p(2×2))", "r²SCAN+rVV10": 0.36, "HSE06-D3(BJ)": 0.36, "rev-vdW-DF2": 0.33, "RPBE": 0.26}, {"member": "bare monoclinic HfO₂(-111)", "r²SCAN+rVV10": 0.45, "HSE06-D3(BJ)": 0.41, "rev-vdW-DF2": 0.5, "RPBE": 0.79}, {"member": "bare α-Al₂O₃(0001)", "note": "Its value was withheld."}], "agreement": {"margin": 0.03, "all methods but RPBE": {"on_each_member's_sign": {"agree": 2, "disagree": 0}, "on_each_pair's_order": {"agree": 1, "disagree": 0}}, "all methods": {"on_each_member's_sign": {"agree": 2, "disagree": 0}, "on_each_pair's_order": {"agree": 1, "disagree": 0}}, "HSE06-D3(BJ) against r²SCAN+rVV10": {"on_each_member's_sign": {"agree": 2, "disagree": 0}, "on_each_pair's_order": {"agree": 1, "disagree": 0}, "mean_difference": -0.02, "mean_absolute_difference_as_percent_of_the_mean_size": 4.9, "mean_absolute_difference_in_changes_between_members_as_percent_of_their_mean_size": 44.4}, "rev-vdW-DF2 against r²SCAN+rVV10": {"on_each_member's_sign": {"agree": 2, "disagree": 0}, "on_each_pair's_order": {"agree": 1, "disagree": 0}, "mean_difference": 0.01, "mean_absolute_difference_as_percent_of_the_mean_size": 9.9, "mean_absolute_difference_in_changes_between_members_as_percent_of_their_mean_size": 88.9}, "RPBE against r²SCAN+rVV10": {"on_each_member's_sign": {"agree": 2, "disagree": 0}, "on_each_pair's_order": {"agree": 1, "disagree": 0}, "mean_difference": 0.12, "mean_absolute_difference_as_percent_of_the_mean_size": 54.3, "mean_absolute_difference_in_changes_between_members_as_percent_of_their_mean_size": 488.9}}}, {"quantity": "the largest rise on the whole way from the reactants to the products, any desorption included, in eV", "methods_and_checks": ["Plane-wave PAW DFT on slabs in VASP 6.6.1, with no zero-point terms. A learned potential proposed the structures, r²SCAN+rVV10 converged them, and any other method is a single point on those. This sort of step missed our check against measurements. Against 2 measured activation energies of water's and methanol's sticking on Si(001), with zero-point terms added, r²SCAN+rVV10 was off by 0.45 eV on average (123% of their mean size), and too low in each. On the same structures the error was 0.27 eV (74%) in HSE06-D3(BJ), 0.33 eV (92%) in rev-vdW-DF2, 0.15 eV (40%) in RPBE. An apparent activation energy of sticking is only a rough measure of the saddle's energy from the gas. No precursor was checked. These checks, and any counts of repeated searches, are from calculations in our DFT code, another code. On our DFT code's structures for 81 cases, VASP's barriers and energies differed from that code's by a mean 0.016 eV in r²SCAN+rVV10 (1.4% of their mean size), by 0.009 eV or less in HSE06-D3(BJ) and RPBE (under 1%), and by 0.031 eV in rev-vdW-DF2 (3%). In the 38 quickest of 64 cases that were repeated whole, r²SCAN+rVV10's values differed by a median 0.013 eV (1%). But three of those searches ended with another path or site, and had values up to fourfold, or 1.5 eV, apart. RPBE has no dispersion term, so can put a state that dispersion binds, as it does a large adsorbed molecule, far too high. The methods' agreement is therefore also counted without it."], "members": [{"member": "bare Si(100), with buckled dimers (p(2×2))", "r²SCAN+rVV10": 0.36, "HSE06-D3(BJ)": 0.36, "rev-vdW-DF2": 0.33, "RPBE": 0.97}, {"member": "bare monoclinic HfO₂(-111)", "r²SCAN+rVV10": 0.45, "HSE06-D3(BJ)": 0.41, "rev-vdW-DF2": 0.5, "RPBE": 1.71}, {"member": "bare α-Al₂O₃(0001)", "note": "Its value was withheld."}], "agreement": {"margin": 0.03, "all methods but RPBE": {"on_each_member's_sign": {"agree": 2, "disagree": 0}, "on_each_pair's_order": {"agree": 1, "disagree": 0}}, "all methods": {"on_each_member's_sign": {"agree": 2, "disagree": 0}, "on_each_pair's_order": {"agree": 1, "disagree": 0}}, "HSE06-D3(BJ) against r²SCAN+rVV10": {"on_each_member's_sign": {"agree": 2, "disagree": 0}, "on_each_pair's_order": {"agree": 1, "disagree": 0}, "mean_difference": -0.02, "mean_absolute_difference_as_percent_of_the_mean_size": 4.9, "mean_absolute_difference_in_changes_between_members_as_percent_of_their_mean_size": 44.4}, "rev-vdW-DF2 against r²SCAN+rVV10": {"on_each_member's_sign": {"agree": 2, "disagree": 0}, "on_each_pair's_order": {"agree": 1, "disagree": 0}, "mean_difference": 0.01, "mean_absolute_difference_as_percent_of_the_mean_size": 9.9, "mean_absolute_difference_in_changes_between_members_as_percent_of_their_mean_size": 88.9}, "RPBE against r²SCAN+rVV10": {"on_each_member's_sign": {"agree": 2, "disagree": 0}, "on_each_pair's_order": {"agree": 1, "disagree": 0}, "mean_difference": 0.935, "mean_absolute_difference_as_percent_of_the_mean_size": 230.9, "mean_absolute_difference_in_changes_between_members_as_percent_of_their_mean_size": 722.2}}}, {"quantity": "the saddle's energy from the gas, in eV", "methods_and_checks": ["Plane-wave PAW DFT on slabs in VASP 6.6.1, with no zero-point terms. A learned potential proposed the structures, r²SCAN+rVV10 converged them, and any other method is a single point on those. This sort of step missed our check against measurements. Against 2 measured activation energies of water's and methanol's sticking on Si(001), with zero-point terms added, r²SCAN+rVV10 was off by 0.45 eV on average (123% of their mean size), and too low in each. On the same structures the error was 0.27 eV (74%) in HSE06-D3(BJ), 0.33 eV (92%) in rev-vdW-DF2, 0.15 eV (40%) in RPBE. An apparent activation energy of sticking is only a rough measure of the saddle's energy from the gas. No precursor was checked. These checks, and any counts of repeated searches, are from calculations in our DFT code, another code. On our DFT code's structures for 81 cases, VASP's barriers and energies differed from that code's by a mean 0.016 eV in r²SCAN+rVV10 (1.4% of their mean size), by 0.009 eV or less in HSE06-D3(BJ) and RPBE (under 1%), and by 0.031 eV in rev-vdW-DF2 (3%). In the 38 quickest of 64 cases that were repeated whole, r²SCAN+rVV10's values differed by a median 0.013 eV (1%). But three of those searches ended with another path or site, and had values up to fourfold, or 1.5 eV, apart. RPBE has no dispersion term, so can put a state that dispersion binds, as it does a large adsorbed molecule, far too high. The methods' agreement is therefore also counted without it."], "members": [{"member": "bare Si(100), with buckled dimers (p(2×2))", "r²SCAN+rVV10": -0.73, "HSE06-D3(BJ)": -0.99, "rev-vdW-DF2": -0.72, "RPBE": 0.97}, {"member": "bare monoclinic HfO₂(-111)", "r²SCAN+rVV10": -1.1, "HSE06-D3(BJ)": -1.32, "rev-vdW-DF2": -0.74, "RPBE": 1.71}, {"member": "bare α-Al₂O₃(0001)", "note": "Its value was withheld."}], "agreement": {"margin": 0.03, "all methods but RPBE": {"on_each_member's_sign": {"agree": 2, "disagree": 0}, "on_each_pair's_order": {"agree": 0, "disagree": 0, "too_close_to_tell": 1}}, "all methods": {"on_each_member's_sign": {"agree": 0, "disagree": 2}, "on_each_pair's_order": {"agree": 0, "disagree": 1}}, "HSE06-D3(BJ) against r²SCAN+rVV10": {"on_each_member's_sign": {"agree": 2, "disagree": 0}, "on_each_pair's_order": {"agree": 1, "disagree": 0}, "mean_difference": -0.24, "mean_absolute_difference_as_percent_of_the_mean_size": 26.2, "mean_absolute_difference_in_changes_between_members_as_percent_of_their_mean_size": 10.8}, "rev-vdW-DF2 against r²SCAN+rVV10": {"on_each_member's_sign": {"agree": 2, "disagree": 0}, "on_each_pair's_order": {"agree": 0, "disagree": 0, "too_close_to_tell": 1}, "mean_difference": 0.185, "mean_absolute_difference_as_percent_of_the_mean_size": 20.2, "mean_absolute_difference_in_changes_between_members_as_percent_of_their_mean_size": 94.6}, "RPBE against r²SCAN+rVV10": {"on_each_member's_sign": {"agree": 0, "disagree": 2}, "on_each_pair's_order": {"agree": 0, "disagree": 1}, "mean_difference": 2.25, "mean_absolute_difference_as_percent_of_the_mean_size": 246.4, "mean_absolute_difference_in_changes_between_members_as_percent_of_their_mean_size": 300.0}}}, {"quantity": "the adsorption energy, in eV", "methods_and_checks": ["Plane-wave PAW DFT on slabs in VASP 6.6.1, with no zero-point terms. A learned potential proposed the structures, r²SCAN+rVV10 converged them, and any other method is a single point on those. This sort of step missed our check against measurements. Against 2 measured activation energies of water's and methanol's sticking on Si(001), with zero-point terms added, r²SCAN+rVV10 was off by 0.45 eV on average (123% of their mean size), and too low in each. On the same structures the error was 0.27 eV (74%) in HSE06-D3(BJ), 0.33 eV (92%) in rev-vdW-DF2, 0.15 eV (40%) in RPBE. An apparent activation energy of sticking is only a rough measure of the saddle's energy from the gas. No precursor was checked. These checks, and any counts of repeated searches, are from calculations in our DFT code, another code. On our DFT code's structures for 81 cases, VASP's barriers and energies differed from that code's by a mean 0.016 eV in r²SCAN+rVV10 (1.4% of their mean size), by 0.009 eV or less in HSE06-D3(BJ) and RPBE (under 1%), and by 0.031 eV in rev-vdW-DF2 (3%). In the 38 quickest of 64 cases that were repeated whole, r²SCAN+rVV10's values differed by a median 0.013 eV (1%). But three of those searches ended with another path or site, and had values up to fourfold, or 1.5 eV, apart. RPBE has no dispersion term, so can put a state that dispersion binds, as it does a large adsorbed molecule, far too high. The methods' agreement is therefore also counted without it."], "members": [{"member": "bare Si(100), with buckled dimers (p(2×2))", "r²SCAN+rVV10": -1.09, "HSE06-D3(BJ)": -1.35, "rev-vdW-DF2": -1.05, "RPBE": 0.71}, {"member": "bare monoclinic HfO₂(-111)", "r²SCAN+rVV10": -1.55, "HSE06-D3(BJ)": -1.73, "rev-vdW-DF2": -1.24, "RPBE": 0.92}, {"member": "bare α-Al₂O₃(0001)", "note": "Its own record lists a doubt.", "r²SCAN+rVV10": -1.96, "HSE06-D3(BJ)": -2.23, "rev-vdW-DF2": -1.8, "RPBE": -0.2}], "agreement": {"margin": 0.03, "all methods but RPBE": {"on_each_member's_sign": {"agree": 3, "disagree": 0}, "on_each_pair's_order": {"agree": 3, "disagree": 0}}, "all methods": {"on_each_member's_sign": {"agree": 1, "disagree": 2}, "on_each_pair's_order": {"agree": 2, "disagree": 1}}, "HSE06-D3(BJ) against r²SCAN+rVV10": {"on_each_member's_sign": {"agree": 3, "disagree": 0}, "on_each_pair's_order": {"agree": 3, "disagree": 0}, "mean_difference": -0.237, "mean_absolute_difference_as_percent_of_the_mean_size": 15.4, "mean_absolute_difference_in_changes_between_members_as_percent_of_their_mean_size": 10.3}, "rev-vdW-DF2 against r²SCAN+rVV10": {"on_each_member's_sign": {"agree": 3, "disagree": 0}, "on_each_pair's_order": {"agree": 3, "disagree": 0}, "mean_difference": 0.17, "mean_absolute_difference_as_percent_of_the_mean_size": 11.1, "mean_absolute_difference_in_changes_between_members_as_percent_of_their_mean_size": 31.0}, "RPBE against r²SCAN+rVV10": {"on_each_member's_sign": {"agree": 1, "disagree": 2}, "on_each_pair's_order": {"agree": 2, "disagree": 1}, "mean_difference": 2.01, "mean_absolute_difference_as_percent_of_the_mean_size": 131.1, "mean_absolute_difference_in_changes_between_members_as_percent_of_their_mean_size": 81.6}}}, {"quantity": "the reaction energy, in eV", "methods_and_checks": ["Plane-wave PAW DFT on slabs in VASP 6.6.1, with no zero-point terms. A learned potential proposed the structures, r²SCAN+rVV10 converged them, and any other method is a single point on those. This sort of step missed our check against measurements. Against 2 measured activation energies of water's and methanol's sticking on Si(001), with zero-point terms added, r²SCAN+rVV10 was off by 0.45 eV on average (123% of their mean size), and too low in each. On the same structures the error was 0.27 eV (74%) in HSE06-D3(BJ), 0.33 eV (92%) in rev-vdW-DF2, 0.15 eV (40%) in RPBE. An apparent activation energy of sticking is only a rough measure of the saddle's energy from the gas. No precursor was checked. These checks, and any counts of repeated searches, are from calculations in our DFT code, another code. On our DFT code's structures for 81 cases, VASP's barriers and energies differed from that code's by a mean 0.016 eV in r²SCAN+rVV10 (1.4% of their mean size), by 0.009 eV or less in HSE06-D3(BJ) and RPBE (under 1%), and by 0.031 eV in rev-vdW-DF2 (3%). In the 38 quickest of 64 cases that were repeated whole, r²SCAN+rVV10's values differed by a median 0.013 eV (1%). But three of those searches ended with another path or site, and had values up to fourfold, or 1.5 eV, apart. RPBE has no dispersion term, so can put a state that dispersion binds, as it does a large adsorbed molecule, far too high. The methods' agreement is therefore also counted without it."], "members": [{"member": "bare Si(100), with buckled dimers (p(2×2))", "r²SCAN+rVV10": -2.58, "HSE06-D3(BJ)": -2.84, "rev-vdW-DF2": -2.44, "RPBE": -1.01}, {"member": "bare monoclinic HfO₂(-111)", "r²SCAN+rVV10": -2.29, "HSE06-D3(BJ)": -2.53, "rev-vdW-DF2": -1.93, "RPBE": 0.24}, {"member": "bare α-Al₂O₃(0001)", "note": "Its own record lists a doubt.", "r²SCAN+rVV10": -1.96, "HSE06-D3(BJ)": -2.19, "rev-vdW-DF2": -1.71, "RPBE": 0.35}], "agreement": {"margin": 0.03, "all methods but RPBE": {"on_each_member's_sign": {"agree": 3, "disagree": 0}, "on_each_pair's_order": {"agree": 3, "disagree": 0}}, "all methods": {"on_each_member's_sign": {"agree": 1, "disagree": 2}, "on_each_pair's_order": {"agree": 3, "disagree": 0}}, "HSE06-D3(BJ) against r²SCAN+rVV10": {"on_each_member's_sign": {"agree": 3, "disagree": 0}, "on_each_pair's_order": {"agree": 3, "disagree": 0}, "mean_difference": -0.243, "mean_absolute_difference_as_percent_of_the_mean_size": 10.7, "mean_absolute_difference_in_changes_between_members_as_percent_of_their_mean_size": 4.8}, "rev-vdW-DF2 against r²SCAN+rVV10": {"on_each_member's_sign": {"agree": 3, "disagree": 0}, "on_each_pair's_order": {"agree": 3, "disagree": 0}, "mean_difference": 0.25, "mean_absolute_difference_as_percent_of_the_mean_size": 11.0, "mean_absolute_difference_in_changes_between_members_as_percent_of_their_mean_size": 35.5}, "RPBE against r²SCAN+rVV10": {"on_each_member's_sign": {"agree": 1, "disagree": 2}, "on_each_pair's_order": {"agree": 3, "disagree": 0}, "mean_difference": 2.14, "mean_absolute_difference_as_percent_of_the_mean_size": 93.9, "mean_absolute_difference_in_changes_between_members_as_percent_of_their_mean_size": 154.8}}}]}